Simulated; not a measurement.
{"formula": "CsBaNpO4", "space_group": "I4mm", "property": "magnetic ground state among collinear orders", "method": {"name": "r²SCAN+U (U = 1 eV on Np)", "program": "dft", "known_error": "Our tests don't give its error for the magnetic order of a compound of Np or Pu, and it can choose the wrong order, or give one to a crystal that really has none."}, "notes": ["The moments are spins alone, and a site's is that within a sphere whose radius is about 0.4 of its atom's shortest bond.", "A label such as O1 counts that element's sites, in the structure's order.", "The values with spin–orbit coupling rest on a further run, with no atom moved and the spins started along c. All the others leave it out. A small change in an actinide's spin doesn't show that the coupling matters little.", "The moments on neptunium are the spins alone, without the orbital moment, which opposes the spin and is usually as large or larger. The real moments on neptunium, and their order, may be quite different, or they may vanish.", "With spin–orbit coupling a gap in r²SCAN+U is usually too narrow, so it needn't be nearer the real one than the gap without."], "caution": "Some of these results are doubtful; see the notes after them.", "values": {"magnetic_order": "ferromagnetic", "kind_of_order_is_decided_in_this_method": false, "net_moment_μB_per_formula_unit": 2.0, "magnetisation_T": 0.17, "site_moments_μB": {"Np": 1.74, "O1": -0.09, "O2": -0.1}, "with_spin_orbit": {"sizes_of_spin_moments_μB": {"Np": 1.65}, "net_spin_moment_μB_per_formula_unit": 1.92}, "without_it_on_the_same_k_points": {"sizes_of_spin_moments_μB": {"Np": 1.74}, "net_spin_moment_μB_per_formula_unit": 2.0}, "list_of_orders": [{"order": "spins opposed in none of the Np–Np pairs at 4.48 Å, none at 6.34 Å and half at 7.55 Å", "energy_meV_per_magnetic_atom": -0.1}, {"order": "spins opposed in none of the Np–Np pairs at 4.48 Å, none at 6.34 Å and all at 7.55 Å", "energy_meV_per_magnetic_atom": 0.0}, {"order": "parallel spins", "energy_meV_per_magnetic_atom": 0}, {"order": "spins opposed in half of the Np–Np pairs at 4.48 Å, half at 6.34 Å and all at 7.55 Å", "energy_meV_per_magnetic_atom": 0.5}, {"order": "spins opposed in all of the Np–Np pairs at 4.48 Å, none at 6.34 Å and all at 7.55 Å", "energy_meV_per_magnetic_atom": 1.3}]}, "structure": {"cell": {"a": 4.482, "c": 13.71}, "sites": [["Cs", "2a", 0, 0, 0], ["Ba", "2a", 0, 0, 0.2901], ["Np", "2a", 0, 0, 0.6495], ["O", "2a", 0, 0, 0.5039], ["O", "2a", 0, 0, 0.795], ["O", "4b", 0, 0.5, 0.1659]], "relaxed_in": "r²SCAN+U (U = 1 eV on Np)", "starting_structure": "a calculated one from the Alexandria database"}, "ground_state": {"method": "r²SCAN+U", "program": "dft", "energy_above_hull_meV_per_atom": 24}, "notes_on_the_results": {"notes": ["By their coarse meshes of k-points, the list's energies can be several meV off.", "The magnetic order is undecided, since the lowest states are too close to rank with confidence. One of them has opposed spins and no net moment, and the values are for another. The pairs that O bridges at over 140° are Np–O–Np at 4.48 Å (169°).", "This is the lowest state found from ten collinear starts. The list's distances and energies, per Np, are from rougher runs with fewer k-points, on the structure relaxed from parallel spins. With the full k-points, and relaxed only where that promised a gain, the best other state lies within 0.1 meV per Np of it. In the rougher runs, an opposed order at +1.3 meV per Np has a gap in r²SCAN+U that is 0.60 eV wider than parallel spins'. The list leaves out further states, from +0.7 up.", "An order of the f orbitals shifts atoms by up to 0.05 Å, which is averaged out in the structure that is given.", "The electrons with a U may settle in several states, and this is the lowest that a search found in this cell. The orbitals with a U have less symmetry than the starting structure, and the atoms were free to follow. A run that starts from free atoms' orbitals, with high parallel spins, ends instead in another insulating state. That lies 24 meV per atom above the lowest state that a search of the orbitals finds, with both on a starting guess that a learned potential had relaxed and DFT hadn't."]}}